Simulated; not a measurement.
{"formula": "Zn3InGaO6", "space_group": "R3m", "property": "doping limits", "method": {"name": "r²SCAN supercells of the charged native defects, at one k-point, corrected for their size, and set against HSE06's band edges", "program": "VASP 6.6.1, with our DFT code for the band edges and the permittivity, and pydefect 0.10.1 for the correction", "known_error": "Where two crystals' limits differed by 0.75 eV or more, the one with the lower value had reached the higher measured carrier density in 26 of 26 p-type pairs, mostly against three oxides, and 36 of 47 n-type ones, and in wide gaps the limits can be too hopeful by 0.7 eV or more."}, "notes": ["A limit is the Fermi level at which the first of these native defects costs nothing, and says nothing of whether a dopant dissolves or is shallow.", "The remaining notes are on the crystal's structure and ground state.", "The gap of an oxide of Zn, Cd, In or tetravalent Sn in r²SCAN is often half the real one."], "caution": "Some of these results are doubtful; see the notes after them.", "values": {"host_band_gap_eV": 2.8, "p_type_limit_above_valence_band_eV": 1.72, "n_type_limit_below_conduction_band_eV": -0.27, "growth_for_these_limits": "the best for each doping"}, "structure": {"cell": {"a": 3.288, "c": 41.393}, "sites": [["Zn", "3a", 0, 0, 0], ["Zn", "3a", 0, 0, 0.1243], ["Zn", "3a", 0, 0, 0.5197], ["In", "3a", 0, 0, 0.2599], ["Ga", "3a", 0, 0, 0.3955], ["O", "3a", 0, 0, 0.0624], ["O", "3a", 0, 0, 0.1719], ["O", "3a", 0, 0, 0.3481], ["O", "3a", 0, 0, 0.4431], ["O", "3a", 0, 0, 0.5671], ["O", "3a", 0, 0, 0.9528]], "relaxed_in": "r²SCAN", "starting_structure": "a calculated one from the Materials Project"}, "ground_state": {"method": "r²SCAN", "program": "our DFT code", "energy_above_hull_meV_per_atom": 14, "magnetic_order": "none"}, "notes_on_the_results": {"notes": ["The limits are from vacancies of Zn, In, Ga and O; interstitial Zn, In, Ga and O; the antisites O on Zn, O on Ga, O on In, Zn on O, Ga on O, Ga on Zn, In on O, In on Zn, Zn on Ga, Zn on In, Ga on In and In on Ga. Of the sites of O, only three were calculated. Net charges are in brackets, with any spin. With its electrons paired, each is taken at its usual charges, or, if it has none, at growing charges of both signs, up to one that is too great for it, and beyond 4 only as far as its ions' full charges lead. Unpaired electrons are tried where one of those states has a level for them. A listed state needn't be the defect's stable one anywhere in the gap, and at a high charge may include carriers that the host traps beside it. The supercell has 99 atoms, and its images lie 9.9 Å apart. There, at one mean-value k-point, away from Γ, VASP relaxed 209 defect structures with PBEsol, and then, with r²SCAN, each defect's best at each charge that it held. A relaxation stops, often at its first step in the second functional, once it is predicted to gain under 4 meV more in the first or 8 meV in the second, and that gain is counted. One that runs out of steps may have up to 50 meV left. The size correction (after Kumagai and Oba) uses a static permittivity of 9.6 to 11.5 by axis.", "Aligned by the mean electrostatic potential, HSE06's valence-band top lies 0.92 eV below r²SCAN's, and its conduction-band bottom 0.32 eV above r²SCAN's, whose gap is 1.55 eV with the supercell's settings. The chemical potentials are bounded by the crystal's competing phases, calculated in our DFT code with r²SCAN at 0 K, and by O₂ at 1000 K and 1 bar, with free energies from CODATA and the NIST-JANAF tables. Any lower form of its own formula is ignored. These energies put the crystal 14 meV per atom above its competing phases of other formulas, which is within the functional's error, so it is taken as level with them, which narrows the chemical potentials' range or fixes them.", "p-type limit: 1.72 eV, counted from the valence-band top into the gap. With the Fermi level there, Ga on Zn (+) costs nothing. This is with chemical potentials, counted from the elements at 0 K, of −2.17 eV for Zn, −2.98 eV for In, −3.76 eV for Ga and −1.10 eV for O, in equilibrium with O₂ gas at 1000 K and 1 bar, solid In₂O₃ from the Materials Project, solid ZnO from the Materials Project and solid ZnGa₂O₄ from the Materials Project.", "In that growth, with the Fermi level at the valence-band top, the formation energies, in the order in which the donors would pin it, are −1.72 eV for Ga on Zn (+), −1.39 eV for In on Zn (+), −1.27 eV for the O vacancy (2+), −0.97 eV for Zn on O (4+), −0.41 eV for interstitial Zn (2+), −0.18 eV for interstitial Ga (3+), −0.10 eV for Ga on O (5+), 0.32 eV for interstitial In (3+), 0.60 eV for Ga on O (4+, spin 1/2), 0.54 eV for Zn on O (3+, spin 1/2), 1.41 eV for In on O (5+), 1.50 eV for In on O (4+, spin 1/2), 1.36 eV for Ga on O (3+), 1.72 eV for In on O (3+), 1.87 eV for Zn on O (2+), 1.28 eV for the O vacancy (+, spin 1/2), 2.81 eV for interstitial Ga (2+, spin 1/2), 3.21 eV for interstitial In (2+, spin 1/2), 4.07 eV for O on Zn (2+), 4.86 eV for In on O (2+, spin 1/2), 5.00 eV for Ga on O (2+, spin 1/2), 4.33 eV for O on Zn (+, spin 1/2), 4.83 eV for interstitial Ga (+), 5.66 eV for interstitial In (+), 7.34 eV for O on In (+), 7.46 eV for In on O (+), 7.69 eV for Ga on O (+) and 7.71 eV for O on Ga (+, spin 1). Ga on Zn (+) has 4 O at 1.88 Å, where Zn had 4 O at 1.95 to 1.99 Å.", "n-type limit: −0.27 eV, counted from the conduction-band bottom into the gap, and so inside the band. Only with the Fermi level there would Zn on Ga (−) cost nothing. In a gap this wide, the error in that edge leaves it open whether n-type doping is hindered. This is with chemical potentials, counted from the elements at 0 K, of −0.19 eV for Zn, 0.00 eV for In, −0.78 eV for Ga and −3.08 eV for O, in equilibrium with elemental In, solid In₂O₃ from the Materials Project, solid ZnO from the Materials Project and solid ZnGa₂O₄ from the Materials Project.", "In that growth, with the Fermi level at the conduction-band bottom, the formation energies, in the order in which the acceptors would pin it, are 0.27 eV for Zn on Ga (−), 1.04 eV for Zn on In (−), 3.63 eV for the Ga vacancy (3−), 3.25 eV for the Zn vacancy (2−), 5.76 eV for the In vacancy (3−), 9.16 eV for O on Zn (4−), 4.59 eV for interstitial O (2−), 2.44 eV for In on Zn (−), 8.60 eV for O on Zn (3−, spin 1/2), 5.75 eV for the Ga vacancy (2−, spin 1/2), 11.72 eV for O on In (4−, spin 1/2), 8.81 eV for O on Ga (3−), 6.48 eV for the In vacancy (2−, spin 1/2), 10.36 eV for Ga on O (3−), 10.71 eV for O on In (3−), 7.90 eV for O on Zn (2−), 7.97 eV for Ga on O (2−, spin 1/2), 8.07 eV for In on O (2−, spin 1/2), 8.55 eV for Zn on O (2−), 4.52 eV for the Zn vacancy (−, spin 1/2), 9.16 eV for O on Ga (2−, spin 1/2), 10.34 eV for O on In (2−, spin 1/2), 5.34 eV for interstitial O (−, spin 1/2), 6.65 eV for In on O (−), 6.98 eV for Zn on O (−, spin 1/2), 7.75 eV for Ga on O (−), 8.41 eV for O on Zn (−, spin 1/2), 10.05 eV for O on Ga (−) and 11.03 eV for O on In (−). Where a defect costs more at a greater charge, by these energies it never takes that charge with the Fermi level in the gap. Zn on Ga (−) has 5 O at 1.98 to 2.10 Å, where Ga had 5 O at 1.90 to 1.97 Å.", "HSE06 often falls short in a gap this wide. DD-RSH-CAM, a hybrid whose exact exchange follows the crystal's screening in r²SCAN, puts the band edges 4.2 eV apart, by our DFT code and without spin–orbit coupling. In oxides that is often 0.5 eV or more too wide. With its edges in place of HSE06's, the same defects would give a p-type limit of 2.91 eV and an n-type limit of −0.04 eV. In our tests on four oxides and nitrides, published n-type limits lay within about 0.2 eV of DD-RSH-CAM's, and three p-type ones between the two hybrids'.", "O on Zn (4+), O on Zn (3+), O on Ga (3+), O on Ga (2+), O on In (3+) and O on In (2+) are left out, since each doesn't hold that charge here, and takes electrons from the valence band or from distant atoms. O on Ga (5−), O on Ga (4−), O on In (5−), Zn on O (4−), Zn on O (3−), Ga on Zn (−), Ga on In (2−), Ga on In (−), In on O (3−), In on Ga (2−) and In on Ga (−) are left out, since each doesn't hold that charge here, and gives electrons to the conduction band or to distant atoms. Whether a defect holds a charge was tested only in PBEsol or r²SCAN, so a state that is left out might be held with the Fermi level between r²SCAN's band edge and HSE06's. The n-type limit lies beyond r²SCAN's own band edge, so such a state could pin the Fermi level sooner. A hole or an electron in a wide orbital that is made of a band's own states is taken to move with that band's edge from r²SCAN to HSE06. The formation energies above include that change, which is 0.32 eV for interstitial Ga (2+, spin 1/2), 0.32 eV for interstitial In (2+, spin 1/2), 1.84 eV for O on Ga (+, spin 1), 0.32 eV for In on O (2+, spin 1/2), 0.92 eV for the Ga vacancy (2−, spin 1/2), 1.29 eV for Zn on O (2−), 0.97 eV for Zn on O (−, spin 1/2), 0.65 eV for Ga on O (−), 0.65 eV for Ga on O (3−) and 0.65 eV for In on Zn (−)."]}, "run_times": {"this_property": ["Our DFT code, r²SCAN single point (11 atoms, 100 k-points): 7 s on 4 vCPUs (Intel Xeon Platinum 8488C).", "Our DFT code, HSE06 single point with band energies (11 atoms, 100 k-points, bands at 1 k-point): 48 s on 16 vCPUs (AMD EPYC).", "Our DFT code, r²SCAN single point with band energies (11 atoms, 169 k-points, bands at 4 k-points): 10 s on 4 vCPUs (AMD EPYC).", "Our DFT code, r²SCAN DFPT Γ-point phonons, permittivity and Born charges with their ground state (11 atoms, 128 k-points, further k-points of its own for the field's response): 62 s on 16 vCPUs (AMD EPYC).", "pydefect, finite-size charge corrections, 270 runs: 2 to 4 s each on 4 vCPUs, summing to 10 min.", "Our DFT code, r²SCAN DFPT permittivity and Born charges with their ground state (11 atoms, 128 k-points, further k-points of its own for the field's response): 85 s on 4 vCPUs (AMD EPYC 9R45).", "Our DFT code, RPA@r²SCAN dielectric matrix at one q-point with its ground state (11 atoms, 16 k-points, 1,160 empty bands, 150 eV screening cutoff): 30 s on 16 vCPUs (AMD EPYC).", "Our DFT code, DD-RSH-CAM single point (11 atoms, 100 k-points): 48 s on 16 vCPUs (AMD EPYC).", "Our DFT code, DD-RSH-CAM's screened stand-in single point with band energies (11 atoms, 100 k-points, bands at 1 k-point): 71 s on 16 vCPUs (AMD EPYC).", "Its runs, timed or not, include those on the perfect crystal, and any on an element, but not those behind its hull of competing phases."]}}